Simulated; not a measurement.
{"formula": "Ta6O13(TeO3)2", "space_group": "P6_3/m", "property": "point defect", "of": {"defect": "interstitial H"}, "method": {"name": "DD-RSH-CAM supercell at one k-point, with the atoms held where r²SCAN+rVV10 left them after a search in PBEsol, and corrected for its size", "program": "VASP 6.6.1, with our DFT code for the band gap and the permittivities, and pydefect 0.10.1 for the correction", "known_error": "Hydrogen's levels were 0.13 eV from measured ones on average in eight semiconductors, though in wide gaps it came out deep where a shallow state is also seen."}, "notes": ["Charges from +1 to −1 were calculated, in a supercell of 162 atoms whose images lie 10.8 Å apart. There, at one mean-value k-point, away from Γ, VASP relaxed eleven defect structures with PBEsol, and then, with r²SCAN+rVV10, the best at each charge that the defect held. A relaxation stops, often at its first step in the second functional, once it is predicted to gain under 4 meV more in the first or 8 meV in the second, and that gain is counted. One that runs out of steps may have up to 50 meV left. The size correction (after Kumagai and Oba) uses a static permittivity of 25 to 31 by axis.", "Only its likeliest places were calculated, so a lower one may have been missed. Only the nearest neighbours are listed, so longer bonds may be left out.", "The remaining notes are on the crystal's structure and ground state.", "In a wide-gap oxide of Ti, V, Nb, Ta, Mo or W, the gap in r²SCAN+rVV10 is typically 0 to 15% below the measured edge of absorption, by our tests."], "caution": "Some of these results are doubtful; see the notes after them.", "structure": {"cell": {"a": 6.228, "c": 20.575}, "sites": [["Ta", "12i", 0.0015, 0.3615, 0.1588], ["Te", "4f", "1/3", "2/3", 0.5123], ["O", "4f", "1/3", "2/3", 0.1384], ["O", "4f", "1/3", "2/3", 0.6672], ["O", "6h", 0.036, 0.415, 0.25], ["O", "12i", 0.0007, 0.7536, 0.1567], ["O", "12i", 0.057, 0.6324, 0.561]], "relaxed_in": "r²SCAN+rVV10", "starting_structure": "a guess, made by putting other elements into another crystal's structure, and relaxing or resizing it with learned potentials"}, "values": {"host_band_gap_eV": 5.29, "stable_charges": null, "transition_levels": [{"charges": "+1/-1", "above_valence_band_eV": null, "below_conduction_band_eV": null}]}, "ground_state": {"method": "r²SCAN+rVV10", "program": "our DFT code", "energy_above_hull_meV_per_atom": 0, "magnetic_order": "none"}, "notes_on_the_results": {"notes": ["VASP then ran DD-RSH-CAM on two of the defect's structures and on the perfect cell, with the atoms held. Those are the states that were stable in r²SCAN or might become so, and the hybrid hasn't tested any other charge. The valence-band top is the perfect cell's highest level, moved by r²SCAN's step from its k-point to the true top, and the gap of 5.3 eV is DD-RSH-CAM's by our DFT code. These values leave out spin–orbit coupling, which narrows the ground state's gap by 0.05 eV. DD-RSH-CAM's share of exact exchange falls from 100% at short range to 20% at long range, which is the inverse of the crystal's electronic permittivity, and is half way between at 0.4 Å. Where a band edge is made of d levels whose shell isn't full, DD-RSH-CAM's gap can be far too wide: by 1 to 3 eV in the monoxides from MnO to NiO (Liu et al., 2020, J. Phys.: Condens. Matter 32, 015502). In our tests it is 0.7 eV too wide in TiO₂, whose shell is empty, and in LiCoO₂, whose cobalt has no moment, it is 6.5 eV where HSE06 gives 4.2.", "As the Fermi level rises through the gap, the defect's charge seems to go from +1 to −1. (+1/−1) isn't settled: at a charge of 0, the search for a trapped electron found only one that has at most a quarter of its orbital on any one atom, and whose depth this method can't give. Whatever that state's energy, the charges +1 and −1 cross 4.44 eV above the valence-band top and 0.85 eV below the conduction-band bottom, so the donor level is at least that deep. The charge of −1 may not be stable at all, since the state at a charge of 0 may lie lower.", "Counting from the valence-band top, the study from r²SCAN+rVV10's energies, in HSE06's gap of 4.3 eV, has (+1/−1) unsettled at 3.55 eV.", "At a charge of +1, it has 1 O at 0.99 Å. At a charge of −1, it has 1 Te at 1.69 Å.", "At a charge of −1, DD-RSH-CAM leaves a force of 1.2 eV/Å, net of any in the perfect cell, on an atom, so that state might gain up to some tenths of an eV by relaxing."]}, "run_times": {"this_property": ["Our DFT code, r²SCAN DFPT permittivity and Born charges with their ground state (54 atoms, 32 k-points, further k-points of its own for the field's response): 42 s on 16 vCPUs (AMD EPYC).", "Our DFT code, RPA@r²SCAN dielectric matrix at one q-point with its ground state (54 atoms, 4 k-points, 2,883 empty bands, 100 eV screening cutoff): 4.9 min on 16 vCPUs (AMD EPYC).", "Our DFT code, DD-RSH-CAM single point (54 atoms, 9 k-points): 2.5 min on 16 vCPUs (AMD EPYC).", "Our DFT code, DD-RSH-CAM's screened stand-in single point with band energies (54 atoms, 9 k-points, bands at 3 k-points): 3.1 min on 32 vCPUs (AMD EPYC).", "Our DFT code, r²SCAN single point, 2 runs (54 atoms): 13 s (32 k-points) and 17 s (72 k-points) on 16 vCPUs.", "Our DFT code, r²SCAN single point with band energies, 4 runs (54 atoms): from 15 s (50 k-points, bands at 4 k-points) to 25 s (32 k-points, bands at 25 k-points) on 16 vCPUs (AMD EPYC), summing to 86 s.", "Our DFT code, HSE06 single point with band energies (54 atoms, 9 k-points, bands at 3 k-points): 2.7 min on 32 vCPUs (AMD EPYC).", "Our DFT code, r²SCAN DFPT Γ-point phonons, permittivity and Born charges with their ground state (54 atoms, 32 k-points, further k-points of its own for the field's response): 5.2 min on 16 vCPUs (AMD EPYC).", "pydefect, finite-size charge corrections, 20 runs: 2 to 7 s each on 4 vCPUs, summing to 65 s.", "Its runs, timed or not, include those on the perfect crystal, and the semilocal search for the defect's structures."]}}